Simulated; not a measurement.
{"formula": "Ti4VIn3", "space_group": "P4/mmm", "property": "surface energy and work function", "of": {"face": "(0 0 1)", "terminations": ["Ti, with V at 1.43 Å beneath it as cut", "In, with Ti at 1.94 Å, In at 3.91 Å, Ti at 5.88 Å and In at 7.81 Å beneath it as cut"]}, "method": {"name": "r²SCAN on a slab", "program": "dft", "known_error": "In our r²SCAN tests on four faces of Fe and Ni, work functions were 0.25 to 1.0 eV too low, and Fe's mean surface energy matched measurement; other magnets' are untested."}, "notes": ["The slab was started in the crystal's magnetic order, and no other was tried at the face.", "The surface stress is rough: in our test on one face of a metal, it went from 0.8 to 1.9 N/m with the mesh and the thickness.", "The moments are sizes, for each element's outermost atoms, however deep those lie. Each is within a sphere whose radius is about 0.4 of its atom's shortest bond, so a change in that bond at the face changes the value by that alone.", "The cut breaks 40.3 Ti–In (2.96 Å) bonds per nm², for the two new faces together.", "The slab's two sides differ, so its energy and stress are their means, and any pair of numbers is in the order of the terminations.", "The slab is bare and stoichiometric. A learned potential (PET-OMat) chose its cut and starting positions, from which r²SCAN relaxed it, with its middle held. A reconstruction may have been missed, and no other thickness was tried.", "The remaining notes are on the crystal's structure and ground state.", "r²SCAN can give a metal moments that are too large, or that the real one lacks, and can choose the wrong order."], "caution": "The crystal's structure or ground state is in some doubt; see the notes after the results.", "structure": {"cell": {"a": 3.151, "c": 14.565}, "sites": [["Ti", "2g", 0, 0, 0.0979], ["Ti", "2g", 0, 0, 0.3648], ["V", "1c", 0.5, 0.5, 0], ["In", "1d", 0.5, 0.5, 0.5], ["In", "2h", 0.5, 0.5, 0.2317]], "relaxed_in": "r²SCAN", "starting_structure": "a calculated one from the Alexandria database", "slab": {"atoms": 32, "thickness_A": 29.1, "surface_cell": {"a": 3.14, "b": 6.33, "gamma": 90.0}}}, "values": {"mean_surface_energy_J_per_m2": 1.49, "work_function_eV": [3.38, 3.69], "mean_tensile_surface_stress_averaged_over_directions_N_per_m": 2.4, "outer_atoms_move_out_from_slab_middle_A": [{"Ti": 0.04}, {"In": -0.05}], "moment_within_spheres_of_topmost_atoms_μB": [{"V": {"least": 0.41, "greatest": 1.38}}, {"V": 0.62}], "their_moment_within_spheres_in_the_crystal_μB": [{"V": {"least": 0.47, "greatest": 0.77}}, {"V": {"least": 0.47, "greatest": 0.77}}]}, "ground_state": {"method": "r²SCAN", "program": "dft", "energy_above_hull_meV_per_atom": 35, "magnetic_order": "ferrimagnetic", "kind_of_order_is_decided_in_this_method": false}, "notes_on_the_results": {"notes": ["The remaining notes are on the crystal's structure and ground state.", "In its magnetic order, a distortion strains the crystal by up to 0.4%, which is averaged out in the structure that is given."]}, "run_times": {"this_property": ["The learned potential PET-OMat, first guess at the structure, which DFT may not use (32 atoms): 10 s on 4 vCPUs (AMD EPYC).", "The learned potential PET-OMat, screening and relaxations of candidate slabs, 3 runs (at most 96 atoms): from 49 s (1 face) to 2.5 min (3 faces) on 16 vCPUs, summing to 4.5 min.", "r²SCAN relaxation in a fixed cell, 5 runs (spin-polarised, cell with vacuum): from 3.4 min (32 atoms, 72 k-points, 4 steps) to 26 min (64 atoms, 24 k-points, 9 steps) on 16 vCPUs, summing to 79 min.", "r²SCAN single point, 8 runs (spin-polarised): from 2.4 min (32 atoms, 162 k-points, cell with vacuum) to 12 min (64 atoms, 36 k-points, cell with vacuum) on 16 vCPUs, summing to 50 min.", "Together these used 36 vCPU-hours.", "These runs were for 5 cuts of its faces together."]}}